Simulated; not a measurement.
{"material": "amorphous SiO₂/largely crystalline HfO₂ with an oxide layer of 75% V and 25% Be", "family": "dipole layers between amorphous silica and largely crystalline hafnia", "design": {"dopant": "Be", "codopant": "V", "share": 75}, "added_cations_1e14_per_cm2": {"Be": 1.81, "V": 5.44}, "method": "Learned potentials made this structure. NEP89 quenched the two films, and PET-MAD relaxed them, and then, with every mass set to 25 u, melted the middle of the stack at 5000 K, held it at 3200 K for 4.5 ps, cooled it to 1400 K in 9 ps and then to 100 K, and relaxed it. r²SCAN at 500 eV (PAW, Γ point, dipole correction) then relaxed it for up to 12 steps, towards 0.12 eV/Å. Atoms tagged 0 stayed where the potentials put them, and those tagged 2 moved as one body. The undoped stacks' and crystalline oxides' values were calculated beforehand in the DFT code, with the same PAW files. A threshold shift is the vacuum step of a blank, which is the same stack with a layer of HfO₂, less this stack's.", "check_against_measurements": "This method missed its check: for six elements, differences between mean shifts were 0.32 V off, where 0.25 was allowed and predicting no change gives 0.44. That supports a large change's direction, and not its size. The other quantities are unchecked. No measured shift was compared for Be. No measured shift was compared for V.", "limits": "There is no silicon channel, gate metal or fixed charge, and the layer was put at the interface by hand. The potentials have no explicit long-range electrostatics. PET-MAD's energies favour large dipoles more than r²SCAN's do, so it probably exaggerates differences between layers. The slab's free faces can set its gap. The melt's height is fixed by an assumed volume for each oxide, which the added thickness mostly repeats.", "note": "This is one small glass. Its step scatters from glass to glass by 0.6 to 1.2 V, depending on the layer, so only the mean of many is a prediction. A state's shares are as the DFT code divides it among the atoms, and another division would give other shares.", "zero_of_the_shifts": "The blank only adds HfO₂ to HfO₂, which should shift nothing, yet its vacuum step lies 0.26 ± 0.05 V from that of the stack with no layer, for an unknown cause. So the zero of these shifts is unsure by about that much, and those from the blank were mostly more negative than the measured ones.", "threshold_shift_of_all_cells_V": {"mean": 0.0, "standard_error": 0.072, "cells": 127, "mean_from_the_stack_with_no_layer": 0.265}, "r2SCAN": {"vacuum_step_hafnia_less_silica_eV": -1.743, "slab_gap_eV": 1.878, "highest_filled_state_shares": {"Si": 0.0, "O": 0.95, "Hf": 0.05, "V": 0.0, "Be": 0.0}, "lowest_empty_state_shares": {"Si": 0.0, "O": 0.26, "Hf": 0.01, "V": 0.72, "Be": 0.0}, "threshold_shift_V": -0.562, "largest_force_left_eV_per_angstrom": 0.095, "dopants": {"Be": {"effective_coordination_number": 3.17, "oxygen_bond_angstrom": 1.576, "share_of_its_oxygens_on_Si": 0.43, "share_of_its_oxygens_on_Hf": 0.14}, "V": {"effective_coordination_number": 3.82, "oxygen_bond_angstrom": 1.722, "share_of_its_oxygens_on_Si": 0.24, "share_of_its_oxygens_on_Hf": 0.38}}, "Si_O_Si_bridges": 43, "oxygens_on_one_Si": 10, "O_O_bonds": 0}, "structure_from_the_learned_potentials": {"cell_angstrom": [10.5, 10.5, 29.0], "elements": "Si O Si Si Si O O Si O O Si O O O O O Si O Si O O O O Si O Si Si O O O O Si O O O Si Si Si O O O Si Si Si Si O Si O O O O O O Si O O Si O O O O O O O O O Si O O Si O O Hf Hf O O O O Hf O Hf O O O O O O O Hf O O O O Hf Hf O O O Hf Hf O O Hf Hf O O O Hf O O O O O O O Hf Hf O Hf O O O O O O O O Hf O Hf O Hf Hf O O Hf O Hf O Hf O Hf Hf O V V O O O O O O O Be O O V O Be O V O O V O V O O O", "tags": "0001010000011000011101010110001101000011101101101010110000110100111010112122212111221112112122221221222122112211222122111122111212112112212211111111111111111111111111111", "positions_angstrom": [[4.517, 4.554, 6.009], [3.075, 4.313, 6.702], [4.161, 9.939, 6.026], [7.751, 7.132, 12.19], [8.043, 7.101, 6.092], [4.112, 0.586, 10.089], [4.951, 3.144, 5.352], [3.866, 0.668, 8.507], [1.1, 3.578, 8.369], [8.564, 9.489, 8.458], [5.426, 1.963, 6.37], [9.555, 10.314, 10.767], [10.478, 0.437, 13.284], [9.339, 2.092, 8.097], [1.422, 2.11, 6.262], [8.844, 5.83, 5.495], [1.598, 0.598, 6.842], [7.068, 8.233, 13.087], [3.262, 0.588, 11.477], [8.303, 7.895, 10.8], [9.036, 8.365, 6.154], [4.361, 4.71, 11.489], [6.899, 2.22, 6.935], [9.748, 5.306, 13.954], [2.257, 0.732, 8.321], [5.383, 5.902, 10.966], [9.172, 8.955, 9.901], [7.51, 6.721, 7.589], [4.508, 1.939, 7.723], [8.569, 0.456, 6.2], [2.409, 7.642, 11.132], [0.805, 7.557, 11.045], [5.689, 4.797, 7.116], [4.882, 7.449, 11.126], [2.621, 10.382, 5.807], [6.006, 6.187, 7.888], [9.541, 4.578, 6.211], [8.461, 1.982, 6.716], [2.495, 2.378, 18.067], [5.684, 5.803, 9.397], [0.126, 8.184, 9.693], [9.264, 9.726, 6.99], [3.246, 3.691, 12.17], [3.706, 8.084, 12.004], [1.624, 3.633, 6.816], [1.65, 0.4, 11.291], [0.269, 10.24, 11.842], [5.227, 0.574, 5.554], [6.793, 5.883, 11.736], [0.638, 4.596, 5.952], [1.852, 3.877, 11.363], [5.017, 7.252, 7.167], [7.528, 7.416, 15.702], [5.541, 3.687, 15.559], [9.304, 4.631, 7.844], [4.519, 5.859, 5.018], [5.155, 7.275, 5.541], [0.322, 10.137, 7.035], [8.801, 6.341, 13.162], [5.657, 2.102, 15.27], [6.736, 7.377, 5.157], [0.338, 6.028, 11.166], [4.384, 8.617, 5.12], [4.37, 9.854, 7.666], [10.18, 4.144, 12.892], [9.909, 3.666, 10.32], [0.332, 4.423, 11.432], [8.979, 3.137, 5.694], [3.74, 9.7, 12.253], [10.008, 3.449, 8.729], [3.579, 2.062, 12.139], [5.403, 4.678, 14.223], [3.68, 3.002, 22.462], [1.781, 6.488, 19.663], [8.924, 1.591, 21.976], [3.682, 1.63, 23.936], [1.933, 4.12, 22.16], [3.468, 0.314, 20.031], [0.182, 3.006, 22.457], [3.999, 3.952, 16.16], [5.438, 1.274, 19.916], [5.414, 9.962, 18.944], [5.429, 1.592, 21.976], [3.678, 6.89, 23.907], [1.886, 5.003, 18.175], [0.173, 7.934, 20.34], [7.333, 0.382, 20.113], [1.936, 9.377, 22.148], [5.394, 6.686, 19.848], [1.063, 8.823, 15.127], [7.181, 4.451, 23.98], [10.36, 5.586, 19.376], [3.677, 4.448, 23.982], [0.184, 8.26, 22.428], [5.429, 5.598, 23.546], [8.929, 4.117, 22.165], [0.264, 0.221, 20.266], [3.687, 9.686, 23.966], [8.934, 0.336, 23.554], [0.154, 9.36, 18.83], [5.429, 4.118, 22.17], [0.183, 4.45, 23.975], [7.184, 8.257, 22.432], [3.671, 4.063, 18.564], [0.18, 6.89, 23.9], [5.426, 6.845, 21.954], [0.235, 2.763, 20.32], [8.779, 6.733, 19.834], [5.438, 9.375, 22.151], [1.933, 6.85, 21.95], [8.201, 5.742, 17.814], [5.338, 5.31, 18.299], [7.178, 1.632, 23.937], [0.185, 9.688, 23.966], [0.183, 1.631, 23.927], [9.029, 1.645, 19.824], [3.685, 8.258, 22.43], [7.178, 6.89, 23.908], [7.018, 4.01, 18.651], [3.844, 8.062, 20.087], [8.989, 8.205, 18.438], [8.885, 3.222, 18.337], [8.925, 6.846, 21.951], [7.188, 9.687, 23.971], [3.605, 2.843, 20.308], [3.583, 5.537, 20.025], [2.487, 1.896, 15.37], [1.932, 5.598, 23.539], [7.118, 8.076, 20.305], [7.178, 3.004, 22.463], [9.133, 0.209, 18.368], [7.394, 9.522, 18.643], [8.93, 5.598, 23.541], [6.254, 7.634, 17.98], [7.148, 5.478, 20.104], [5.436, 0.336, 23.555], [1.937, 1.594, 21.974], [10.129, 4.709, 17.442], [8.933, 9.375, 22.149], [1.936, 0.336, 23.552], [4.179, 10.288, 16.722], [1.849, 1.538, 19.894], [3.49, 9.494, 18.55], [1.651, 0.157, 18.049], [6.81, 6.469, 16.802], [1.512, 1.696, 16.715], [5.427, 2.662, 18.422], [0.075, 0.611, 16.048], [0.233, 6.651, 16.685], [1.884, 8.103, 18.397], [2.726, 6.306, 15.682], [7.191, 2.786, 20.317], [0.546, 3.04, 16.681], [3.036, 3.324, 15.045], [5.182, 6.653, 15.73], [3.828, 7.171, 13.405], [5.611, 0.373, 15.929], [6.703, 4.374, 16.439], [7.288, 8.751, 14.482], [2.992, 4.129, 13.737], [1.215, 7.087, 15.446], [9.45, 4.785, 15.431], [6.864, 0.236, 17.013], [4.186, 5.952, 14.625], [6.044, 9.742, 14.807], [10.301, 10.043, 14.792], [8.773, 9.458, 14.882], [0.63, 6.267, 14.081], [0.374, 8.636, 12.219]]}, "structure_after_r2SCAN": {"cell_angstrom": [10.5, 10.5, 29.0], "elements": "Si O Si Si Si O O Si O O Si O O O O O Si O Si O O O O Si O Si Si O O O O Si O O O Si Si Si O O O Si Si Si Si O Si O O O O O O Si O O Si O O O O O O O O O Si O O Si O O Hf Hf O O O O Hf O Hf O O O O O O O Hf O O O O Hf Hf O O O Hf Hf O O Hf Hf O O O Hf O O O O O O O Hf Hf O Hf O O O O O O O O Hf O Hf O Hf Hf O O Hf O Hf O Hf O Hf Hf O V V O O O O O O O Be O O V O Be O V O O V O V O O O", "tags": "0001010000011000011101010110001101000011101101101010110000110100111010112122212111221112112122221221222122112211222122111122111212112112212211111111111111111111111111111", "positions_angstrom": [[4.517, 4.554, 6.009], [3.075, 4.313, 6.702], [4.161, 9.939, 6.026], [7.71, 7.371, 12.178], [8.043, 7.101, 6.092], [4.168, 0.7, 10.073], [4.951, 3.144, 5.352], [3.866, 0.668, 8.507], [1.1, 3.578, 8.369], [8.564, 9.489, 8.458], [5.426, 1.963, 6.37], [9.606, 10.46, 10.683], [10.538, 0.74, 13.121], [9.339, 2.092, 8.097], [1.422, 2.11, 6.262], [8.844, 5.83, 5.495], [1.598, 0.598, 6.842], [7.01, 8.499, 13.032], [3.3, 0.785, 11.44], [8.304, 8.072, 10.801], [9.036, 8.365, 6.154], [4.373, 4.88, 11.443], [6.899, 2.22, 6.935], [9.781, 5.651, 13.911], [2.257, 0.732, 8.321], [5.399, 6.067, 10.963], [9.197, 9.068, 9.889], [7.51, 6.721, 7.589], [4.508, 1.939, 7.723], [8.569, 0.456, 6.2], [2.468, 7.842, 10.956], [0.864, 7.718, 10.963], [5.689, 4.797, 7.116], [4.922, 7.628, 11.106], [2.621, 10.382, 5.807], [6.006, 6.187, 7.888], [9.541, 4.578, 6.211], [8.461, 1.982, 6.716], [2.494, 3.076, 17.961], [5.689, 5.882, 9.406], [0.127, 8.291, 9.631], [9.264, 9.726, 6.99], [3.252, 3.888, 12.121], [3.707, 8.295, 11.901], [1.624, 3.633, 6.816], [1.702, 0.606, 11.179], [0.338, 10.43, 11.733], [5.227, 0.574, 5.554], [6.803, 6.078, 11.739], [0.638, 4.596, 5.952], [1.843, 4.004, 11.331], [5.017, 7.252, 7.167], [7.445, 8.025, 15.624], [5.558, 4.249, 15.51], [9.304, 4.631, 7.844], [4.519, 5.859, 5.018], [5.155, 7.275, 5.541], [0.322, 10.137, 7.035], [8.802, 6.639, 13.127], [5.584, 2.673, 15.195], [6.736, 7.377, 5.157], [0.408, 6.187, 11.123], [4.384, 8.617, 5.12], [4.37, 9.854, 7.666], [10.2, 4.431, 12.901], [9.922, 3.771, 10.32], [0.338, 4.586, 11.408], [8.979, 3.137, 5.694], [3.734, 9.893, 12.222], [10.008, 3.449, 8.729], [3.61, 2.257, 12.104], [5.414, 5.221, 14.17], [3.596, 3.872, 22.363], [1.65, 7.257, 19.582], [8.839, 2.461, 21.878], [3.598, 2.5, 23.838], [1.849, 4.99, 22.061], [3.401, 1.12, 19.938], [0.097, 3.875, 22.358], [3.988, 4.596, 16.044], [5.352, 2.077, 19.838], [5.35, 10.824, 18.794], [5.344, 2.461, 21.877], [3.594, 7.76, 23.808], [1.738, 5.672, 18.112], [0.071, 8.751, 20.24], [7.248, 1.198, 20.011], [1.851, 10.246, 22.049], [5.32, 7.485, 19.748], [1.064, 9.296, 14.946], [7.096, 5.32, 23.882], [10.257, 6.373, 19.317], [3.593, 5.318, 23.883], [0.099, 9.13, 22.329], [5.344, 6.468, 23.447], [8.845, 4.987, 22.066], [0.192, 1.034, 20.148], [3.602, 10.556, 23.867], [8.849, 1.205, 23.455], [0.068, 10.141, 18.725], [5.344, 4.988, 22.071], [0.098, 5.32, 23.876], [7.099, 9.126, 22.334], [3.581, 4.83, 18.452], [0.096, 7.76, 23.801], [5.342, 7.715, 21.855], [0.173, 3.589, 20.207], [8.688, 7.539, 19.738], [5.354, 10.244, 22.052], [1.848, 7.72, 21.851], [8.126, 6.466, 17.743], [5.27, 6.074, 18.191], [7.094, 2.502, 23.839], [0.1, 10.557, 23.867], [0.098, 2.501, 23.828], [8.956, 2.428, 19.746], [3.6, 9.127, 22.331], [7.094, 7.76, 23.81], [6.935, 4.776, 18.591], [3.829, 8.912, 20.003], [8.914, 8.978, 18.312], [8.791, 3.964, 18.29], [8.84, 7.716, 21.852], [7.103, 10.557, 23.873], [3.511, 3.688, 20.212], [3.485, 6.378, 19.861], [2.462, 2.44, 15.353], [1.848, 6.468, 23.44], [7.038, 8.906, 20.199], [7.094, 3.874, 22.364], [9.05, 1.0, 18.286], [7.314, 10.314, 18.551], [8.846, 6.468, 23.442], [6.17, 8.384, 17.89], [7.053, 6.295, 20.026], [5.351, 1.206, 23.456], [1.852, 2.463, 21.876], [10.103, 5.348, 17.414], [8.849, 10.245, 22.05], [1.852, 1.206, 23.453], [4.165, 10.804, 16.536], [1.78, 2.35, 19.814], [3.448, 10.26, 18.47], [1.621, 0.874, 17.978], [6.724, 7.146, 16.764], [1.452, 2.287, 16.672], [5.349, 3.429, 18.336], [0.097, 1.097, 15.945], [0.146, 7.264, 16.562], [1.811, 8.834, 18.323], [2.658, 6.782, 15.679], [7.095, 3.598, 20.249], [0.446, 3.594, 16.694], [3.071, 3.797, 14.99], [5.106, 7.238, 15.673], [3.698, 7.465, 13.337], [5.572, 0.893, 15.716], [6.671, 4.991, 16.401], [7.251, 9.243, 14.319], [3.019, 4.433, 13.637], [1.18, 7.566, 15.325], [9.46, 5.246, 15.421], [6.844, 0.777, 16.778], [4.15, 6.396, 14.639], [6.036, 10.309, 14.55], [10.3, 10.512, 14.691], [8.768, 9.919, 14.71], [0.64, 6.641, 14.004], [0.478, 8.836, 12.123]]}, "run_times": ["melt and quench of 2 cells with the learned potential PET-MAD, 64 runs (169 atoms): 3,076 to 5,686 s each on 4 vCPUs (AMD EPYC, Intel Xeon).", "r²SCAN relaxation, 127 runs (169 atoms): 107 to 1,197 s each on 16 vCPUs (AMD EPYC, Intel Xeon).", "HSE06 single point, 4 runs (169 atoms): 589 to 665 s each on 16 vCPUs (AMD EPYC)."]}